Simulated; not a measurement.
{"formula": "BaNiN", "space_group": "Pnma", "property": "surface energy and work function", "of": {"face": "(0 1 0)", "terminations": ["half a plane of Ni, with BaN at 1.19 Å beneath it as cut", "half a plane of Ni, with Ba at 1.04 Å beneath it as cut"]}, "method": {"name": "r²SCAN on a slab", "program": "dft"}, "notes": ["The cut leaves half of one plane on each side, and a face that ends in a whole plane can have very different values.", "The cut breaks 17.2 Ba–Ni (3.12 to 3.61 Å), 7.6 Ba–N (2.82 to 3.01 Å), 3.8 Ni–N (1.79 to 1.80 Å) and 1.9 Ni–Ni (2.38 Å) bonds per nm², for the two new faces together.", "The slab's two sides differ, so its energy and stress are their means, and any pair of numbers is in the order of the terminations.", "The slab is bare and stoichiometric. A learned potential (PET-OMat) chose its cut and starting positions, from which r²SCAN relaxed it, with its middle held.", "The remaining notes are on the crystal's structure and ground state.", "r²SCAN can give a metal moments that are too large, or that the real one lacks, and can choose the wrong order."], "caution": "Some of these results are doubtful; see the notes after them.", "values": {"mean_surface_energy_J_per_m2": null, "work_function_eV": null}, "structure": {"cell": {"a": 9.647, "b": 13.664, "c": 5.422}, "sites": [["Ba", "4c", 0.0053, 0.25, 0.0195], ["Ba", "8d", 0.1729, 0.0874, 0.4716], ["Ni", "4a", 0, 0, 0], ["Ni", "8d", 0.1444, 0.6624, 0.4387], ["N", "4c", 0.282, 0.25, 0.1512], ["N", "8d", 0.0721, 0.5769, 0.2252]], "relaxed_in": "r²SCAN", "starting_structure": "a measured one from the Crystallography Open Database", "slab": {"atoms": 72, "thickness_A": 27.3, "surface_cell": {"a": 5.42, "b": 9.65, "gamma": 90.0}}}, "ground_state": {"method": "r²SCAN", "program": "dft", "energy_above_hull_meV_per_atom": 0, "magnetic_order": "antiferromagnetic"}, "notes_on_the_results": {"notes": ["The slab, or the cell that it's set against, may not have kept the crystal's state of spins and orbitals. So its figures are unreliable, and none is given as a value.", "The remaining notes are on the crystal's structure and ground state.", "Without a U, r²SCAN may turn an insulating nitride with moments into a metal: in our tests HSE06 opened a gap of over 0.3 eV in 12 of 40 such metals."], "on_the_method": {"known_error": "None applies, since it gives no value."}}, "run_times": {"this_property": ["The learned potential PET-OMat, first guess at the structure, which DFT may not use (72 atoms): 17 s on 4 vCPUs (AMD EPYC).", "The learned potential PET-OMat, screening and relaxations of candidate slabs (at most 96 atoms, 1 face): 1.7 min on 16 vCPUs (Intel Xeon).", "r²SCAN relaxation in a fixed cell, 3 runs (72 atoms, 28 k-points, spin-polarised, cell with vacuum, 6 steps): 8.7 to 25 min each on 16 vCPUs, summing to 43 min.", "r²SCAN single point, 4 runs (72 atoms, spin-polarised): from 7.7 min (180 k-points) to 31 min (60 k-points, cell with vacuum) on 16 vCPUs, summing to 72 min.", "Together these used 31 vCPU-hours.", "These runs were for 3 cuts of its faces together."]}}